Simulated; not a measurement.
{"formula": "AuInSe2", "space_group": "P4_2/m", "property": "phonon spectrum", "method": {"name": "harmonic phonons by finite displacements in r²SCAN+rVV10", "program": "The DFT code for the forces and phonopy 4.13 for the interpolation, with our own scripts for the force constants and sums", "known_error": "In our tests of r²SCAN on insulators without moments, the highest optical frequency at Γ, without any longitudinal shift, was typically 1.3% from the measured one (91 crystals) and the entropy at 298 K 1.2% (62), with nine in ten within about 6 and 4%, but one soft polar mode was 30% too low."}, "notes": ["The force constants are from frozen waves at 6 distinct wavevectors, on a superlattice that is at least 11 Å across.", "The LO–TO splitting is from Born charges and ε∞ found by perturbation theory with r²SCAN.", "The optical frequencies at Γ are without the shift of the longitudinal modes.", "The sums over the modes are given whether or not the crystal survives to each temperature, and leave out anharmonicity and thermal expansion.", "An instability between the calculated wavevectors could be missed, as could a weak one to a uniform strain.", "The Debye temperature is that of a Debye spectrum with the same mean frequency, and can lie far from the usual one, which rests on the sound waves.", "The dispersion's lines are in the reciprocal axes of the conventional cell, and run from Γ up to the wave that doubles the primitive cell. A point with * is interpolated, which is least sure for the lowest branches, and can make a real mode imaginary. At ζ = 0 the longitudinal modes have their shift for that direction.", "The values leave out spin–orbit coupling.", "The remaining notes are on the crystal's structure and ground state.", "The gap in r²SCAN+rVV10 is typically 20 to 30% too narrow, by our tests."], "caution": "The crystal's structure or ground state is in some doubt; see the notes after the results.", "values": {"has_imaginary_modes": false, "highest_frequency_cm-1": 251, "optical_frequencies_at_gamma_cm-1": [36, 36, 38, 38, 51, 63, 63, 66, 119, 153, 162, 162, 169, 179, 194, 194, 203, 206, 238, 241, 241], "highest_longitudinal_frequency_at_gamma_cm-1": 244, "frequencies_at_zone_boundary_cm-1": {"Z": [13, 13, 22, 22, 48, 48, 49, 49, 60, 60, 85, 85, 162, 162, 164, 164, 194, 194, 202, 202, 228, 228, 241, 241], "M": [14, 24, 26, 33, 33, 35, 35, 51, 52, 62, 62, 118, 142, 168, 168, 177, 179, 197, 197, 216, 218, 218, 234, 250], "X": [14, 21, 31, 33, 38, 45, 52, 53, 59, 62, 65, 117, 147, 163, 168, 174, 178, 190, 198, 200, 212, 225, 248, 249], "R": [18, 27, 31, 45, 45, 46, 50, 53, 62, 65, 75, 86, 158, 162, 165, 168, 192, 194, 196, 207, 213, 220, 246, 246], "A": [22, 22, 22, 22, 39, 39, 47, 47, 65, 65, 78, 78, 161, 161, 167, 167, 196, 196, 206, 206, 216, 216, 241, 241]}, "dispersion_cm-1": {"(ζ, 0, 0)": {"ζ = 0": [0, 0, 0, 36, 37, 38, 38, 51, 63, 66, 66, 119, 153, 162, 162, 169, 179, 194, 203, 203, 206, 238, 241, 244], "ζ = 1/8*": [5, 10, 12, 37, 38, 38, 39, 52, 62, 65, 65, 118, 152, 162, 163, 170, 179, 194, 200, 204, 207, 235, 244, 245], "ζ = 1/4*": [9, 17, 22, 36, 38, 41, 44, 55, 59, 64, 65, 118, 150, 162, 165, 171, 179, 193, 198, 203, 209, 230, 247, 247], "ζ = 3/8*": [12, 20, 28, 34, 38, 44, 49, 55, 57, 63, 65, 117, 148, 163, 167, 173, 179, 191, 198, 201, 211, 226, 248, 249], "ζ = 1/2": [14, 21, 31, 33, 38, 45, 52, 53, 59, 62, 65, 117, 147, 163, 168, 174, 178, 190, 198, 200, 212, 225, 248, 249]}, "(ζ, ζ, 0)": {"ζ = 0": [0, 0, 0, 36, 37, 38, 38, 51, 63, 66, 66, 119, 153, 162, 162, 169, 179, 194, 203, 203, 206, 238, 241, 244], "ζ = 1/8*": [5, 7, 19, 36, 37, 38, 42, 53, 61, 65, 65, 118, 151, 163, 164, 171, 179, 193, 200, 204, 207, 234, 241, 248], "ζ = 1/4*": [13, 14, 29, 35, 35, 37, 47, 57, 57, 61, 63, 118, 147, 165, 166, 174, 179, 193, 198, 205, 211, 228, 241, 251], "ζ = 3/8*": [19, 20, 32, 33, 34, 35, 38, 53, 54, 60, 62, 118, 144, 167, 167, 178, 178, 195, 197, 210, 215, 223, 237, 251], "ζ = 1/2": [14, 24, 26, 33, 33, 35, 35, 51, 52, 62, 62, 118, 142, 168, 168, 177, 179, 197, 197, 216, 218, 218, 234, 250]}, "(0, 0, ζ)": {"ζ = 0": [0, 0, 0, 36, 36, 38, 38, 51, 63, 63, 66, 119, 153, 162, 162, 169, 194, 194, 203, 206, 213, 238, 241, 241], "ζ = 1/8*": [4, 4, 17, 32, 32, 41, 41, 51, 63, 63, 67, 116, 154, 162, 162, 169, 194, 194, 203, 205, 214, 238, 241, 241], "ζ = 1/4*": [8, 8, 28, 28, 32, 45, 45, 51, 62, 62, 69, 108, 157, 162, 162, 168, 194, 194, 203, 203, 218, 235, 241, 241], "ζ = 3/8*": [12, 12, 24, 24, 43, 48, 48, 50, 61, 61, 75, 97, 161, 162, 162, 166, 194, 194, 203, 203, 223, 232, 241, 241], "ζ = 1/2": [13, 13, 22, 22, 48, 48, 49, 49, 60, 60, 85, 85, 162, 162, 164, 164, 194, 194, 202, 202, 228, 228, 241, 241]}}, "density_of_states": {"bin_width_cm-1": 20, "percent_of_modes": [4, 17, 16, 9, 2, 3, 0, 4, 13, 11, 10, 4, 8]}, "mean_frequency_cm-1": 123, "mean_frequency_by_element_cm-1": {"Au": 72, "In": 115, "Se": 152}, "debye_temperature_of_the_mean_frequency_K": 235, "widest_gap_cm-1": 23, "branch_groups": [{"branches": 12, "range_cm-1": [0, 119], "kinetic_energy_percent": {"Au": 43, "Se": 30, "In": 27}}, {"branches": 12, "range_cm-1": [142, 251], "kinetic_energy_percent": {"Se": 70, "In": 23}}], "zero_point_energy_meV_per_atom": 22.8, "vibrational_free_energy_meV_per_atom": {"50 K": 20, "100 K": 11, "200 K": -19, "298 K": -62, "600 K": -235, "1000 K": -525}, "vibrational_entropy_J_per_K_mol_atoms": {"50 K": 11.4, "100 K": 22.0, "200 K": 36.5, "298 K": 45.9, "600 K": 63.0, "1000 K": 75.7}, "isochoric_heat_capacity_J_per_K_mol_atoms": {"50 K": 12.1, "100 K": 18.6, "200 K": 22.9, "298 K": 24.0, "600 K": 24.7, "1000 K": 24.9}, "isochoric_specific_heat_at_298_K_J_per_g_K": 0.204, "mean_on_site_force_constant_N_per_m": {"Au": 114, "In": 129, "Se": 131}, "rms_displacement_along_one_axis_at_298_K_Å": {"Au": 0.178, "In": 0.193, "Se": 0.181}, "rms_displacement_along_one_axis_at_0_K_Å": {"Au": 0.045, "In": 0.05, "Se": 0.05}, "rms_displacement_by_axis_at_298_K_Å": {"Au": {"c": 0.167, "perpendicular to c": 0.183}, "In": {"c": 0.137, "perpendicular to c": 0.215}, "Se": {"c": 0.175, "perpendicular to c": 0.184}}}, "structure": {"cell": {"a": 5.904, "c": 6.926}, "sites": [["Au", "2c", 0, 0.5, 0], ["In", "2e", 0, 0, 0.25], ["Se", "4j", 0.2753, 0.1963, 0]], "relaxed_in": "r²SCAN+rVV10", "starting_structure": "a calculated one from the Open Quantum Materials Database"}, "ground_state": {"method": "r²SCAN+rVV10", "program": "dft", "energy_above_hull_meV_per_atom": 64, "magnetic_order": "none"}, "notes_on_the_results": {"notes": ["The zone's boundary is listed only where a wave doubles the cell. The softest mode there has 45% of its kinetic energy on Se, 38% on Au and 17% on In, and moves the atoms mostly perpendicular to c. Se moves furthest.", "The remaining notes are on the crystal's structure and ground state.", "Another structure of this formula, one from OQMD in space group I-42m, lies 49 meV per atom below the crystal."]}, "run_times": {"this_property": ["r²SCAN+rVV10 single point (8 atoms, 128 k-points): 17 s on 4 vCPUs (Intel Xeon).", "r²SCAN+rVV10 single point, 38 runs: from 6 s (8 atoms, 128 k-points) to 54 s (16 atoms, 64 k-points) on 16 vCPUs, summing to 12 min.", "r²SCAN DFPT permittivity and Born charges with their ground state (8 atoms, 64 k-points, further k-points of its own for the field's response): 13 s on 16 vCPUs (AMD EPYC).", "phonopy, phonon spectrum and thermal properties from given force constants (8 atoms): 2 s on 4 vCPUs (AMD EPYC).", "phonopy, phonon density of states from given force constants (8 atoms): 2 s on 4 vCPUs (AMD EPYC).", "phonopy, phonon dispersion from given force constants (8 atoms): 1 s on 4 vCPUs (AMD EPYC).", "Together these used 3.4 vCPU-hours."]}}